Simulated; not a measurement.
{"formula": "WCo3", "space_group": "P6_3/mmc", "property": "dilute substitutional solute", "of": {"solute": "Cu"}, "method": {"name": "r²SCAN supercell, relaxed in a fixed cell and corrected for its strain", "program": "dft", "known_error": "In pure non-magnetic metals, plain r²SCAN missed 22 measured heats of solution by 0.13 eV on average and up to 0.5, 32 changes of volume by 0.6 Å³ and up to 3.8, with transition metals' the worst, and 18 bindings with a vacancy by 0.07 eV and up to 0.2, and all three heats at saturation were 0.3 to 0.7 eV too high; no compound was checked; no magnet was checked in this functional."}, "notes": ["One atom of Cu took the place of one of Co or W in an antiferromagnetic supercell of 64 atoms that repeats every 9.7 Å, and the atoms were relaxed in the fixed cell. Each of three unlike sites was calculated.", "The values leave out spin–orbit coupling.", "The remaining notes are on the crystal's structure and ground state.", "r²SCAN puts the magnetic metals Cr, Fe and Co too low in energy beside many of their compounds, so one that has been made can seem unstable, most of all where that element is among its competing phases.", "A non-collinear magnetic order, of which none was calculated, may be lower.", "r²SCAN can give a metal moments that are too large, or that the real one lacks, and can choose the wrong order."], "caution": "The crystal's structure or ground state is in some doubt; see the notes after the results.", "structure": {"cell": {"a": 5.071, "c": 4.131}, "sites": [["W", "2c", "1/3", "2/3", 0.25], ["Co", "6h", 0.8373, 0.6746, 0.25]], "relaxed_in": "r²SCAN", "starting_structure": "a measured one from the Crystallography Open Database"}, "values": {"replaces": "Co", "heat_of_solution_from_its_element_eV": 0.4, "chemical_potential_of_the_replaced_atom_for_that_heat_from_its_element_eV": 0.0, "heat_of_solution_at_saturation_eV": 0.4, "change_of_volume_Å3_per_solute_atom": 1.2}, "ground_state": {"method": "r²SCAN", "program": "dft", "energy_above_hull_meV_per_atom": 88, "magnetic_order": "antiferromagnetic"}, "notes_on_the_results": {"notes": ["Its heat of solution on Co is 0.40 eV, counted from fcc Cu (space group Fm-3m). By these energies the host lies above a mixture of other phases, and so can't grow in equilibrium. The conditions that those would set stand in for its growth, with a chemical potential, counted from the element at 0 K, of 0.00 eV for Co. The heat would be 0.44 eV on Co and 1.52 eV on W. None of the compounds of Cu that were calculated would form first in that growth, so the heat at saturation is the same. The higher the heat at saturation, the less dissolves. The host lies 88 meV per atom above its competing phases of other formulas, and is taken as level with them for the chemical potentials, which is a convention: setting them by the host and some of those phases could move a heat by many times that much.", "With the Cu on Co, relaxing moves the nearest atoms: 8 Co by under 0.01 Å on average; 4 W by 0.05 Å outwards. The Cu stays on the site, and as nearest neighbours has 8 Co at 2.47 to 2.59 Å and 4 W at 2.57 to 2.62 Å. By the cell's stress and the host's bulk modulus, each atom of Cu would swell the crystal by 1.2 Å³, or 11% of a mean atom's volume. The Cu itself has next to no moment. The cell has a net moment of 0.59 μB.", "On Co the Cu would change the volume by +1.1 Å³, and has 8 Co at 2.47 to 2.58 Å and 4 W at 2.60 Å. On W it would change the volume by −0.1 Å³, and has 12 Co at 2.51 to 2.55 Å.", "No site between the atoms was calculated. Each cell was relaxed again after the Cu had been pushed 0.3 Å off its place, so that no symmetry could hold it. That gained no more than 0.02 eV. A lower form may still have been missed. Zero-point motion and the entropy of vibrations are left out.", "The remaining notes are on the crystal's structure and ground state.", "In its magnetic order, a distortion strains the crystal by up to 0.6% and shifts atoms by up to 0.01 Å, which is averaged out in the structure that is given."]}, "run_times": {"this_property": ["Choice of a supercell: 3 s on 16 vCPUs (AMD EPYC).", "r²SCAN single point, 9 runs (spin-polarised): from 26 s (16 atoms, 864 k-points) to 2.8 min (64 atoms, 3×3×3 k-mesh) on 16 vCPUs (AMD EPYC), summing to 15 min.", "r²SCAN single point, 3 runs (64 atoms, 6×6×6 k-mesh, spin-polarised): 6.7 to 7.5 min each on 32 vCPUs (AMD EPYC), summing to 21 min.", "r²SCAN relaxation in a fixed cell, 9 runs (64 atoms, 3×3×3 k-mesh, spin-polarised): from 2.2 min (4 steps) to 7.6 min (6 steps) on 16 vCPUs (AMD EPYC), summing to 41 min.", "Together these used 26 vCPU-hours.", "Its runs, timed or not, include those on the perfect crystal, but not any shared ones behind its elements' energies and its competing phases."]}}